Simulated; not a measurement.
{"formula": "K2NbCl6", "space_group": "P4/mnc", "property": "electric field gradients and quadrupole couplings", "method": {"name": "r²SCAN+rVV10", "program": "dft", "known_error": "In our tests on 74 crystals, none a known magnet or with a U, 83 quadrupole couplings lay typically 10% from the measured ones, but small ones can be far off, and in four salts with nearly degenerate d orbitals Fe's Mössbauer splittings were mostly 1.6 to 3 times too large."}, "notes": ["The gradients are for atoms at rest. Vzz is the tensor's principal value of largest size. A coupling is the size of eQVzz/h, for the isotope's tabulated quadrupole moment Q (Stone, IAEA, INDC(NDS)-0833, 2021). A site's number counts its element's sites in the structure's order.", "The remaining notes are on the crystal's structure and ground state.", "Without a U, the gap in r²SCAN+rVV10 of a compound with moments on an open d shell can be several times too narrow.", "r²SCAN+rVV10 can choose the wrong magnetic order, or give one to a crystal that really has none."], "caution": "The crystal's structure or ground state is in some doubt; see the notes after the results.", "structure": {"cell": {"a": 6.758, "c": 10.37}, "sites": [["K", "4d", 0, 0.5, 0.25], ["Nb", "2a", 0, 0, 0], ["Cl", "4e", 0, 0, 0.2363], ["Cl", "8h", 0.1974, 0.2962, 0]], "relaxed_in": "r²SCAN+rVV10", "starting_structure": "a calculated one from the Materials Project"}, "values": {"sites": {"K": {"Vzz_1e21_V_per_m2": 1.05, "asymmetry": 0.15, "isotope": "39K", "quadrupole_coupling_size_MHz": 1.53, "highest_NQR_line_MHz": 0.769}, "Nb": {"Vzz_1e21_V_per_m2": 12.9, "asymmetry": 0.33, "isotope": "93Nb", "quadrupole_coupling_size_MHz": 99.6, "highest_NQR_line_MHz": 16.5}, "Cl1": {"Vzz_1e21_V_per_m2": 6.88, "asymmetry": 0.61, "Vzz_axis": "along c (towards a neighbouring Nb)", "isotope": "35Cl", "quadrupole_coupling_size_MHz": 13.6, "highest_NQR_line_MHz": 7.2}, "Cl2": {"Vzz_1e21_V_per_m2": 6.52, "asymmetry": 0.17, "Vzz_axis": "at right angles to c (towards a neighbouring Nb)", "isotope": "35Cl", "quadrupole_coupling_size_MHz": 12.9, "highest_NQR_line_MHz": 6.47}}}, "ground_state": {"method": "r²SCAN+rVV10", "program": "dft", "energy_above_hull_meV_per_atom": 0, "magnetic_order": "ferromagnetic", "kind_of_order_is_decided_in_this_method": false}, "notes_on_the_results": {"notes": ["By Löwdin's projections, Cl1's p orbital along the axis of Vzz holds 1.74 electrons, and the two across it 1.89 each on average; Cl2's p orbital along the axis of Vzz holds 1.73 electrons, and the two across it 1.87 each on average. These counts move charge from anions to cations, so they compare only between sites with like neighbours, and to about 0.03 electron. In our tests an imbalance of under 0.2 electron followed the gradient poorly.", "The gradients are those of the magnetic state, whose order, uneven filling of the orbitals or slight distortion can give a site a gradient or an asymmetry that the structure's symmetry forbids. Where it makes a site's atoms differ, the largest is given. Vzz runs from +6.20 to +6.52 at Cl2. An NQR line leaves out the hyperfine field of that order, which would split it.", "The remaining notes are on the crystal's structure and ground state.", "The magnetic order is undecided, since the lowest states are too close to rank with confidence.", "A distortion to a lower symmetry strains the crystal by up to 0.5% and shifts atoms by up to 0.01 Å, which is averaged out in the structure that is given."]}, "run_times": {"this_property": ["r²SCAN+rVV10 single point with electric field gradients (18 atoms, 90 k-points, spin-polarised): 50 s on 16 vCPUs (AMD EPYC).", "r²SCAN+rVV10 single point (18 atoms, 90 k-points, spin-polarised): 53 s on 16 vCPUs (AMD EPYC).", "Together these used 27 vCPU-minutes."]}}